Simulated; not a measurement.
{"material": "amorphous Hf₄₂La₃₁Zr₁₆Ti₁₁ oxide", "family": "amorphous high-κ oxides", "design": {"base": "Hf", "second": "La", "second_percent": 31, "third": "Ti", "third_percent": 11, "fourth": "Zr", "fourth_percent": 16, "nitrogen": 0}, "nominal_atomic_percent": {"Hf": 14.76, "La": 10.9, "O": 64.85, "Ti": 3.87, "Zr": 5.62}, "method": "One cell of this glass, which learned potentials quenched from the melt and DFT then relaxed. One cell's values scatter about the glass's. Springs kept the hot anions from pairing. So fast a quench leaves more disorder than a real glass has, and the composition may really crystallise or unmix. VASP then calculated the cells in r²SCAN+rVV10 at one k-point, without spin. A cell counts as relaxed if no force is over 0.15 eV/Å. A learned potential proposes how the ions follow a strain or a field, and directions in which it slides are pinned. That can leave one cell's modulus a fifth too high. The moduli are Voigt's averages, an upper bound. Neighbours are counted within 1.32 times the cation's usual distance to its three nearest anions, and their means are over the cations. The mean bond length averages each kind of bond's median. The formation energy is from the elements' crystals and molecules, whose runs had their own cutoff and k-meshes, with no correction. The electrons' responses are plain r²SCAN's. The spectrum is of independent electrons on a finer mesh, with the empty bands raised by HSE06's shift. Tauc's line is fitted where α is 30,000 to 200,000 per cm, and no gap is given where it ends well below the cells' lowest transitions. The index is at 633 nm, from ε∞ in a finite field, with that spectrum's dispersion.", "check_against_measurements": {"summary": "Against measurements on dense films and bulk glasses of oxides and oxynitrides, this method's mean error, and its root-mean-square error in a change, were: density 1% low and 5% (45 cases); Young's modulus 18% low and 21% (29 cases); index 1% high and 3% (34 cases); dielectric constant κ 3% low and 37% (76 cases); Tauc gap 13% low and 23% (31 cases, and 1 with no value). Over amorphous materials of all sorts, they were 1% high and 2% for 50 bond lengths, and 1% high and 13% for 53 coordination numbers. No formation energy or thermal conductivity was compared.", "properties": {"density": {"bar": "met", "least_change_taken_as_resolved": "12%"}, "Young's modulus": {"bar": "missed, with an error in a change of 21% (23% among films), against a bar of 11% and 64% for predicting no change", "least_change_taken_as_resolved": "26%"}, "refractive index": {"bar": "missed, with an error in a change of 4.1% among films, against a bar of 3.5% and 19% for predicting no change", "least_change_taken_as_resolved": "7%"}, "dielectric constant κ": {"bar": "missed, with an error in a change of 37% (45% among films), against a bar of 15% and 90% for predicting no change", "least_change_taken_as_resolved": "57%"}, "Tauc gap": {"bar": "missed, with an error in a change of 23%, against a bar of 9% and 39% for predicting no change", "least_change_taken_as_resolved": "26%"}, "mean bond length": {"bar": "missed, with an error in a change of 2.7% among films, against a bar of 2% and 22% for predicting no change", "least_change_taken_as_resolved": "4%"}, "mean coordination number": {"bar": "missed, with an error in a change of 13% (15% among films), against a bar of 10% and 69% for predicting no change", "least_change_taken_as_resolved": "17%"}}}, "known_limit": "In the comparison with measurements, five of nine films with much La or Zr had a calculated κ of 1.6 to 1.8 times the measured one, though two of LaLuO₃ had a third too little. So a rise in κ that comes from adding either may not be real.", "atoms_in_the_cell": {"Hf": 14, "La": 10, "O": 63, "Ti": 4, "Zr": 6}, "density_g_per_cm3": 6.982, "youngs_modulus_gpa": 115.866, "mean_coordination": 6.324, "mean_bond_length_angstrom": 2.207, "formation_energy_ev_per_atom": -3.713, "static_dielectric_constant": 21.501, "refractive_index": 2.088, "tauc_gap_ev": 4.592, "bulk_modulus_gpa": 104.64, "shear_modulus_gpa": 44.04, "electronic_dielectric_constant": 4.226, "hse06_gap_between_levels_at_gamma_ev": 4.963, "failures": [], "structure_from_the_learned_potential": {"cubic_cell_side_angstrom": 11.021, "positions_angstrom": {"Hf": [[6.21, 0.898, 7.235], [5.032, 8.17, 2.626], [3.16, 2.631, 0.863], [10.747, 3.952, 10.516], [10.74, 7.604, 2.475], [1.203, 0.601, 9.893], [5.076, 4.324, 6.284], [1.105, 0.733, 2.77], [3.301, 9.527, 8.213], [9.366, 9.979, 10.528], [0.202, 6.968, 9.142], [9.787, 8.556, 5.944], [6.723, 8.603, 8.456], [9.659, 1.964, 8.224]], "La": [[7.682, 4.623, 8.44], [5.145, 1.114, 3.472], [3.348, 5.867, 8.921], [2.528, 3.681, 4.416], [8.967, 1.738, 4.8], [7.494, 5.649, 3.947], [2.341, 9.033, 0.621], [7.607, 2.682, 0.994], [5.54, 10.719, 10.76], [8.162, 6.868, 0.139]], "O": [[9.808, 8.224, 9.705], [4.231, 0.373, 7.665], [8.943, 3.808, 3.868], [2.956, 2.093, 9.704], [9.854, 3.953, 7.417], [10.198, 6.966, 7.185], [4.437, 9.766, 1.581], [10.022, 0.217, 9.112], [5.034, 1.816, 0.916], [0.312, 10.185, 10.997], [1.259, 5.66, 7.722], [8.81, 2.944, 9.783], [6.692, 4.762, 10.87], [1.022, 5.79, 2.807], [3.029, 10.499, 10.049], [2.277, 2.015, 6.565], [3.489, 8.222, 3.951], [3.773, 6.943, 1.3], [4.809, 8.725, 9.28], [5.819, 7.492, 4.505], [9.347, 8.866, 1.533], [6.749, 10.79, 8.724], [6.355, 6.796, 1.87], [10.13, 0.533, 2.752], [0.342, 4.75, 5.045], [1.983, 8.034, 9.159], [0.374, 2.433, 9.376], [2.981, 1.815, 2.834], [7.435, 1.266, 2.987], [1.238, 5.449, 10.223], [1.177, 9.537, 2.709], [3.438, 4.043, 7.536], [8.423, 7.62, 4.797], [8.823, 10.152, 4.629], [6.574, 9.557, 3.106], [0.488, 2.521, 3.598], [2.902, 8.386, 6.456], [0.407, 9.725, 6.14], [7.377, 8.983, 10.431], [1.937, 0.088, 4.648], [9.416, 6.138, 2.394], [5.521, 8.805, 6.68], [6.317, 0.164, 5.394], [3.733, 4.533, 10.866], [0.775, 7.325, 0.799], [9.666, 3.711, 1.164], [4.897, 6.295, 7.229], [0.134, 7.815, 4.46], [1.649, 10.885, 8.019], [8.083, 0.212, 0.598], [9.742, 5.56, 9.806], [8.001, 1.866, 7.079], [6.994, 4.715, 6.136], [4.012, 5.572, 5.017], [1.179, 3.732, 1.046], [10.616, 1.363, 6.455], [3.478, 4.305, 2.238], [8.133, 9.098, 7.014], [5.463, 2.708, 7.818], [4.715, 2.814, 5.025], [1.722, 1.088, 0.841], [7.239, 6.774, 8.917], [6.302, 4.048, 2.5]], "Ti": [[3.509, 2.221, 7.984], [1.171, 0.547, 6.365], [4.38, 7.319, 5.763], [10.908, 5.241, 6.67]], "Zr": [[5.252, 5.135, 1.237], [8.43, 10.481, 2.545], [10.62, 4.256, 2.904], [2.118, 5.607, 1.122], [6.964, 9.151, 5.184], [1.759, 9.025, 4.679]]}}, "structure_relaxed_by_dft": {"cubic_cell_side_angstrom": 11.025, "positions_angstrom": {"Hf": [[6.217, 0.91, 7.235], [5.025, 8.168, 2.63], [3.155, 2.626, 0.851], [10.754, 3.949, 10.516], [10.759, 7.611, 2.473], [1.196, 0.601, 9.897], [5.071, 4.325, 6.3], [1.105, 0.725, 2.763], [3.29, 9.531, 8.225], [9.373, 9.99, 10.539], [0.188, 6.97, 9.151], [9.779, 8.566, 5.945], [6.72, 8.612, 8.467], [9.678, 1.967, 8.223]], "La": [[7.696, 4.641, 8.435], [5.163, 1.128, 3.459], [3.336, 5.888, 8.919], [2.542, 3.687, 4.392], [8.984, 1.742, 4.801], [7.494, 5.643, 3.946], [2.339, 9.037, 0.617], [7.609, 2.681, 0.973], [5.531, 10.725, 10.755], [8.16, 6.882, 0.149]], "O": [[9.812, 8.241, 9.714], [4.251, 0.377, 7.715], [8.961, 3.821, 3.894], [2.953, 2.081, 9.72], [9.883, 3.973, 7.443], [10.202, 6.982, 7.199], [4.436, 9.764, 1.58], [10.034, 0.223, 9.121], [5.045, 1.82, 0.893], [0.306, 10.2, 11.02], [1.26, 5.677, 7.723], [8.827, 2.953, 9.781], [6.683, 4.76, 10.858], [1.028, 5.795, 2.806], [3.022, 10.507, 10.055], [2.309, 1.993, 6.566], [3.496, 8.226, 3.971], [3.763, 6.949, 1.306], [4.802, 8.724, 9.284], [5.815, 7.479, 4.503], [9.352, 8.865, 1.542], [6.76, 10.796, 8.716], [6.351, 6.793, 1.874], [10.14, 0.496, 2.794], [0.375, 4.739, 5.052], [1.986, 8.041, 9.165], [0.386, 2.436, 9.375], [2.983, 1.805, 2.816], [7.451, 1.27, 2.992], [1.238, 5.445, 10.212], [1.18, 9.515, 2.705], [3.437, 4.041, 7.557], [8.414, 7.614, 4.814], [8.815, 10.14, 4.636], [6.562, 9.565, 3.117], [0.487, 2.521, 3.567], [2.901, 8.398, 6.465], [0.396, 9.74, 6.136], [7.373, 8.995, 10.437], [1.931, 0.083, 4.639], [9.424, 6.147, 2.392], [5.512, 8.795, 6.68], [6.307, 0.158, 5.403], [3.725, 4.541, 10.857], [0.766, 7.313, 0.777], [9.679, 3.703, 1.166], [4.905, 6.285, 7.232], [0.124, 7.815, 4.467], [1.648, 10.884, 8.019], [8.092, 0.218, 0.607], [9.748, 5.578, 9.832], [8.019, 1.862, 7.08], [6.991, 4.714, 6.13], [3.989, 5.571, 5.033], [1.193, 3.728, 1.028], [10.649, 1.397, 6.462], [3.49, 4.297, 2.22], [8.127, 9.091, 7.021], [5.476, 2.727, 7.816], [4.711, 2.816, 5.027], [1.7, 1.096, 0.835], [7.242, 6.783, 8.927], [6.303, 4.042, 2.491]], "Ti": [[3.51, 2.222, 7.997], [1.18, 0.542, 6.362], [4.374, 7.327, 5.76], [10.919, 5.262, 6.664]], "Zr": [[5.253, 5.131, 1.227], [8.422, 10.477, 2.556], [10.623, 4.264, 2.904], [2.113, 5.607, 1.108], [6.955, 9.142, 5.189], [1.751, 9.024, 4.685]]}}, "run_times": ["melt and quench on the learned potential PET-MAD-S 1.6 (with VASP's single points, to correct its pressure), 6 runs (97 to 102 atoms): 6,234 to 20,301 s each on 4 vCPUs (AMD EPYC).", "r²SCAN+rVV10 relaxation in VASP, 6 runs (97 to 102 atoms): 545 to 3,494 s each on 16 vCPUs (AMD EPYC).", "r²SCAN response to a field in VASP, 4 runs (97 to 102 atoms): 1,586 to 4,214 s each on 16 vCPUs (AMD EPYC, Intel Xeon).", "r²SCAN+rVV10 force constants in VASP, 4 runs (97 to 102 atoms): 858 to 2,278 s each on 16 vCPUs (AMD EPYC).", "r²SCAN+rVV10 elastic constants in VASP, 6 runs (97 to 102 atoms): 855 to 3,975 s each on 16 vCPUs (AMD EPYC, Intel Xeon).", "HSE06 levels in VASP, 4 runs (97 to 102 atoms): 470 to 633 s each on 16 vCPUs (AMD EPYC, Intel Xeon).", "r²SCAN optical spectrum in VASP, 4 runs (97 to 102 atoms): 858 to 1,426 s each on 16 vCPUs (AMD EPYC, Intel Xeon)."]}